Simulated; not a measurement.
{"formula": "CdHfCl6", "space_group": "P-31c", "property": "refractive index and optical absorption", "method": {"name": "r²SCAN+rVV10 by independent particles, moved to HSE06's gap, without excitons, local fields, phonons or spin–orbit coupling", "program": "dft", "known_error": "In our tests on 54 crystals with direct gaps over 1.2 eV, it missed the refractive index measured below the gap by 3% on average, while Abbe numbers were about a quarter too high, and absorption near the edge was often only half the measured."}, "notes": ["Local fields would lower the index and the absorption most for light polarised perpendicular to its layers. In our tests on four layered semiconductors, that index less the one within the layers was 0.2 to 0.6 too high, so a large birefringence may be half the real one, and a small one many times too small or of the wrong sign.", "The onsets rest on HSE06's gap, which is too narrow in such halides, and leave out excitons, which lower a real edge and so take back part of that error. In our tests on five, that gap lay from 1.5 eV under the measured edge of absorption to 0.3 above it.", "The remaining notes are on the crystal's structure and ground state.", "The gap of a halide in r²SCAN+rVV10 is typically 25 to 35% too narrow, by our tests."], "values": {"refractive_index_at_long_wavelengths": 1.86, "electronic_permittivity": 3.45, "refractive_index_at_589_nm": 1.9, "refractive_index_at_589_nm_by_polarisation": {"across c": 1.91, "along c": 1.87}, "birefringence_at_long_wavelengths": 0.031, "birefringence_at_589_nm": 0.035, "abbe_number": 30, "onset_of_direct_absorption_at_1_per_μm_eV": 5.11, "onset_above_band_gap_eV": 0.05, "onset_of_direct_absorption_at_10_per_μm_eV": 5.26, "direct_absorption_at_589_nm_per_μm": 0, "efficiency_of_an_ideal_solar_cell_0.5_μm_thick_by_direct_absorption_percent": 0.0}, "structure": {"cell": {"a": 6.474, "c": 11.673}, "sites": [["Cd", "2a", 0, 0, 0.25], ["Hf", "2c", "1/3", "2/3", 0.25], ["Cl", "12i", 0.0288, 0.3535, 0.1273]], "relaxed_in": "r²SCAN+rVV10", "starting_structure": "a calculated one, made by putting other elements into a structure from the Materials Project or the Crystallography Open Database and relaxing it with the learned potential PET-OMat"}, "ground_state": {"method": "r²SCAN+rVV10", "program": "dft", "energy_above_hull_meV_per_atom": 0, "magnetic_order": "none"}, "notes_on_the_results": {"notes": ["Every transition is moved up by 0.89 eV, which makes the least direct gap 5.07 eV, as in HSE06. That is also its band gap, to within 0.02 eV.", "The transition across r²SCAN+rVV10's least direct gap, at Γ, is weak: its Kane energy 2|p|²/m is 0.62 eV, as a mean over polarisations (0.92 across c and 0.00 along c). That is summed over the 2 transitions within about 0.03 eV of the lowest. The first transition at that point whose mean Kane energy is 1 eV or more lies 0.31 eV higher.", "Some polarisation reaches 1 per μm at 5.09 eV, and at 5.21 eV all of them do, a spread of 0.12 eV. By axis, it is first reached at 5.09 eV across c and 5.21 eV along c.", "Up to 12 eV, the mean ε₂, smoothed by 0.1 eV, has peaks of 5.6 at 5.8 eV, 1.6 at 7.8 eV and 6.2 at 9.8 eV."]}, "run_times": {"this_property": ["HSE06 single point with band energies (16 atoms, 18 k-points, bands at 6 k-points): 27 s on 16 vCPUs (AMD EPYC).", "r²SCAN+rVV10 single point with independent-particle optics (16 atoms, 48 k-points, 175 bands, k·p interpolation between the k-points): 1.9 min on 4 vCPUs (Intel Xeon).", "r²SCAN+rVV10 single point with independent-particle optics (16 atoms, 48 k-points, 1 k-point for the optics, 48 empty bands): 47 s on 4 vCPUs (Intel Xeon).", "Together these used 18 vCPU-minutes."]}}